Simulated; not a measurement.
{"formula": "Cs3Nb2Cl9", "space_group": "P6_3/mmc", "property": "surface energy and band edges", "of": {"face": "(1 0 -1 1)", "termination": "Cl, with Cs at 0.88 Å beneath it as cut"}, "method": {"name": "r²SCAN+rVV10 on a slab", "program": "dft", "known_error": "Magnets with a gap are untested, and on ten faces of other crystals ionisation energies were on average 0.8 eV too low in r²SCAN and 0.4 eV off in HSE06, and up to 1.7 and 1.1 too low."}, "notes": ["The slab was started in the crystal's magnetic order, and no other was tried at the face.", "The band edges are the crystal's own, and leave out the face's states in the gap.", "The moments are sizes, for each element's outermost atoms, however deep those lie. Each is within a sphere whose radius is about 0.4 of its atom's shortest bond, so a change in that bond at the face changes the value by that alone.", "The cut isn't flat, but goes round some atoms.", "The cut breaks 19.2 Cs–Cl (3.49 to 3.69 Å) bonds per nm², for the two new faces together.", "The slab's atoms weren't shaken in DFT, so any distortion that orders the orbitals at the face may have been missed. In our tests with a U on six faces whose ions have a choice of orbitals, shaking lowered two surface energies, by 12 and 23%.", "The slab is bare and stoichiometric. A learned potential (PET-OMat) chose its cut and starting positions, from which r²SCAN+rVV10 relaxed it, with its middle held. A reconstruction may have been missed.", "The remaining notes are on the crystal's structure and ground state.", "Without a U, the gap in r²SCAN+rVV10 of a compound with moments on an open d shell can be several times too narrow.", "r²SCAN+rVV10 can choose the wrong magnetic order, or give one to a crystal that really has none."], "values": {"surface_energy_J_per_m2": 0.25, "ionisation_energy_eV": 4.26, "electron_affinity_eV": 3.47, "gap_at_face_eV": 0.28, "filled_surface_states_above_valence_top_eV": 0.28, "empty_surface_states_below_conduction_bottom_eV": 0.23, "tensile_surface_stress_averaged_over_directions_N_per_m": 0.0, "outer_atoms_move_out_from_slab_middle_A": {"Cl": -0.06}, "moment_within_spheres_of_topmost_atoms_μB": {"Nb": 0.49}, "their_moment_within_spheres_in_the_crystal_μB": {"Nb": 0.55}}, "structure": {"cell": {"a": 7.352, "c": 17.286}, "sites": [["Cs", "2b", 0, 0, 0.25], ["Cs", "4f", "1/3", "2/3", 0.0753], ["Nb", "4f", "1/3", "2/3", 0.6736], ["Cl", "6h", 0.4959, 0.9918, 0.25], ["Cl", "12k", 0.1747, 0.3494, 0.5943]], "relaxed_in": "r²SCAN+rVV10", "starting_structure": "a calculated one from the Materials Cloud three-dimensional crystals database, as copied in the data set Massive Atomic Diversity", "slab": {"atoms": 168, "thickness_A": 17.9, "surface_cell": {"a": 14.7, "b": 18.79, "gamma": 78.7}}}, "ground_state": {"method": "r²SCAN+rVV10", "program": "dft", "energy_above_hull_meV_per_atom": 0, "magnetic_order": "antiferromagnetic"}, "notes_on_the_results": {"notes": ["A calculation of the band edges in HSE06 failed."]}, "run_times": {"this_property": ["The learned potential PET-OMat, first guess at the structure, which DFT may not use (56 atoms): 11 s on 4 vCPUs (AMD EPYC).", "The learned potential PET-OMat, screening and relaxations of candidate slabs, 5 runs: from 13 s (at most 96 atoms) to 11 min (at most 200 atoms, 7 faces) on 16 vCPUs (AMD EPYC), summing to 18 min.", "r²SCAN+rVV10 relaxation in a fixed cell, 5 runs (spin-polarised, cell with vacuum): from 61 s (56 atoms, 6 k-points, 5 steps) to 3.4 min (112 atoms, 4 k-points, 5 steps) on 16 vCPUs (AMD EPYC), summing to 10 min.", "r²SCAN+rVV10 relaxation in a fixed cell (168 atoms, 4 k-points, spin-polarised, cell with vacuum, 6 steps): 4.5 min on 32 vCPUs (AMD EPYC).", "r²SCAN+rVV10 single point, 12 runs (spin-polarised): from 25 s (56 atoms, 6 k-points, cell with vacuum) to 7.0 min (168 atoms, 4 k-points, cell with vacuum) on 16 vCPUs (AMD EPYC), summing to 23 min.", "r²SCAN+rVV10 single point with band energies, 5 runs (spin-polarised): from 18 s (56 atoms, 6 k-points, bands at 1 k-point) to 13 min (168 atoms, 4 k-points, bands at 10 k-points, cell with vacuum) on 16 vCPUs (AMD EPYC), summing to 25 min.", "HSE06 single point with band energies (56 atoms, 4 k-points, bands at 3 k-points, spin-polarised): 77 s on 32 vCPUs (AMD EPYC).", "HSE06 single point (56 atoms, 3 k-points, spin-polarised, cell with vacuum): 11 min on 32 vCPUs (AMD EPYC).", "HSE06 single point (56 atoms, 6 k-points, spin-polarised, cell with vacuum): 28 min on 16 vCPUs (AMD EPYC).", "HSE06 single point, out of memory (112 atoms, 2 k-points, spin-polarised, cell with vacuum): 16 s on 16 vCPUs (AMD EPYC).", "Together these used 37 vCPU-hours.", "These runs were for 3 cuts of its faces together."]}}